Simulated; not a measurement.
{"formula": "Ca2MgAs2", "space_group": "Cmc2_1", "property": "self-trapping of a carrier as a small polaron", "of": {"carrier": "hole"}, "method": {"name": "r²SCAN+rVV10 supercell at one k-point, searched from several distortions in PBEsol, with the carrier's self-interaction avoided by taking its energy from an orbital of the distorted, neutral cell and its forces from a run with a twentieth of it", "program": "VASP 6.6.1, with our DFT code for the permittivities", "known_error": "In 34 cases in oxides and halides, of which only three were free holes, it agreed with measurement on whether a carrier traps itself."}, "notes": ["A starting distortion around a single atom was calculated for As and Ca, and for no other element.", "Only a few of the crystal's bonds and sites were distorted, so a trap elsewhere isn't ruled out.", "The remaining notes are on the crystal's structure and ground state.", "The gap in r²SCAN+rVV10 is typically 20 to 30% too narrow, by our tests."], "values": {"trapping_energy_eV": 0.0}, "structure": {"cell": {"a": 4.284, "b": 16.198, "c": 7.205}, "sites": [["Ca", "4a", 0, 0.0345, 0], ["Ca", "4a", 0, 0.2013, 0.3364], ["Mg", "4a", 0, 0.4022, 0.157], ["As", "4a", 0, 0.1767, 0.7513], ["As", "4a", 0, 0.4383, 0.7918]], "relaxed_in": "r²SCAN+rVV10", "starting_structure": "a calculated one, made by putting other elements into a structure from the Materials Project or the Crystallography Open Database and relaxing it with the learned potential PET-OMat"}, "ground_state": {"method": "r²SCAN+rVV10", "program": "our DFT code", "energy_above_hull_meV_per_atom": 0, "magnetic_order": "none"}, "notes_on_the_results": {"notes": ["The supercell has 50 atoms, and its images lie 11.0 Å apart. In that cell, at one mean-value k-point, away from Γ, VASP relaxed four starting distortions with PBEsol, in which none bound the hole, and then the likeliest of them with r²SCAN+rVV10. In r²SCAN+rVV10, at that k-point, the undistorted cell's highest filled orbital is 85% on As and 13% on Ca, counting only what lies within spheres about the atoms.", "No self-trapped hole was found. From the likeliest starting structure it spread too far to count as localised in both functionals, even when the forces that it exerts on the atoms were artificially increased. So the trapping energy is given as 0. A large polaron, wider than the cell, isn't ruled out."]}, "run_times": {"this_property": ["Our DFT code, r²SCAN single point, 2 runs (10 atoms): 10 s (48 k-points) and 23 s (162 k-points) on 4 vCPUs (AMD EPYC).", "Our DFT code, r²SCAN single point with band energies, 4 runs (10 atoms, 48 k-points): from 9 s (bands at 7 k-points) to 32 s (bands at 67 k-points) on 4 vCPUs (AMD EPYC), summing to 66 s.", "Our DFT code, r²SCAN DFPT Γ-point phonons, permittivity and Born charges with their ground state (10 atoms, 60 k-points, further k-points of its own for the field's response): 41 s on 16 vCPUs (AMD EPYC).", "pydefect, finite-size charge corrections: 2 s on 4 vCPUs (Intel Xeon)."]}}